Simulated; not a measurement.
{"formula": "La5CoBi2", "space_group": "Pbam", "property": "Bader charges", "method": {"name": "r²SCAN+rVV10, with Bader's analysis of the density", "program": "our DFT code", "known_error": "In our tests on over 100 crystals, our DFT code's and VASP's mean charges of an element differed by 0.01 e in the median, and by about 0.3 e at most, in perchlorates, where our DFT code's match a calculation with all the electrons."}, "notes": ["Sites are numbered by element in the order of the structure's list, and are given only where an element's atoms differ by 0.05 e or more.", "A Bader charge is not an oxidation state: in a salt it's usually smaller, and in an alloy it also counts how the atoms share the space.", "Our own script averages the atoms' charges, and gives any maximum of the density on a bond between two like atoms of a non-metal or metalloid to those atoms.", "Electrons between the atoms, as in an electride, count as an atom's unless the density has a maximum there.", "The values leave out spin–orbit coupling."], "values": {"mean_charges_e": {"La": 1.05, "Co": -1.84, "Bi": -1.69}, "charges_of_unlike_sites_e": {"La1": 0.82, "La2": 1.13, "La3": 1.08}, "mean_basin_volumes_Å3": {"La": 27.6, "Co": 28.3, "Bi": 43.2}}, "structure": {"cell": {"a": 8.36, "b": 12.666, "c": 4.77}, "sites": [["La", "2a", 0, 0, 0], ["La", "4g", 0.1059, 0.3175, 0], ["La", "4h", 0.2029, 0.5568, 0.5], ["Co", "2c", 0, 0.5, 0], ["Bi", "4h", 0.095, 0.8221, 0.5]], "relaxed_in": "r²SCAN+rVV10", "starting_structure": "a calculated one from the Alexandria database"}, "ground_state": {"method": "r²SCAN+rVV10", "program": "our DFT code", "energy_above_hull_meV_per_atom": 0, "magnetic_order": "none"}, "run_times": {"this_property": ["Our DFT code, r²SCAN+rVV10 single point with Bader charges (16 atoms, 180 k-points): 36 s on 16 vCPUs (AMD EPYC)."]}}